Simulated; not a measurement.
{"material": "amorphous SiO₂/largely crystalline HfO₂ with an oxide layer of 50% Mg and 50% Sc", "family": "dipole layers between amorphous silica and largely crystalline hafnia", "design": {"dopant": "Sc", "codopant": "Mg", "share": 50}, "added_cations_1e14_per_cm2": {"Mg": 3.63, "Sc": 3.63}, "method": "Learned potentials made this structure. NEP89 quenched the two films, and PET-MAD relaxed them, and then, with every mass set to 25 u, melted the middle of the stack at 5000 K, held it at 3200 K for 4.5 ps, cooled it to 1400 K in 9 ps and then to 100 K, and relaxed it. r²SCAN at 500 eV (PAW, Γ point, dipole correction) then relaxed it for up to 12 steps, towards 0.12 eV/Å. Atoms tagged 0 stayed where the potentials put them, and those tagged 2 moved as one body. The undoped stacks' and crystalline oxides' values were calculated beforehand in the DFT code, with the same PAW files. A threshold shift is the vacuum step of a blank, which is the same stack with a layer of HfO₂, less this stack's.", "check_against_measurements": "This method missed its check: for six elements, differences between mean shifts were 0.32 V off, where 0.25 was allowed and predicting no change gives 0.44. That supports a large change's direction, and not its size. The other quantities are unchecked. Measured with Sc alone, in other stacks: −0.05 V for a whole film of its oxide, with fixed charge taken out (Adachi et al., ECS Transactions 11(4), 157, 2007).", "limits": "There is no silicon channel, gate metal or fixed charge, and the layer was put at the interface by hand. The potentials have no explicit long-range electrostatics. PET-MAD's energies favour large dipoles more than r²SCAN's do, so it probably exaggerates differences between layers. The slab's free faces can set its gap. The melt's height is fixed by an assumed volume for each oxide, which the added thickness mostly repeats.", "note": "This is one small glass. Its step scatters from glass to glass by 0.6 to 1.2 V, depending on the layer, so only the mean of many is a prediction. A state's shares are as the DFT code divides it among the atoms, and another division would give other shares.", "zero_of_the_shifts": "The blank only adds HfO₂ to HfO₂, which should shift nothing, yet its vacuum step lies 0.26 ± 0.05 V from that of the stack with no layer, for an unknown cause. So the zero of these shifts is unsure by about that much, and those from the blank were mostly more negative than the measured ones.", "threshold_shift_of_all_cells_V": {"mean": -0.277, "standard_error": 0.072, "cells": 128, "mean_from_the_stack_with_no_layer": -0.012}, "r2SCAN": {"vacuum_step_hafnia_less_silica_eV": -2.182, "slab_gap_eV": 3.059, "highest_filled_state_shares": {"O": 0.94, "Si": 0.05, "Hf": 0.0, "Mg": 0.01, "Sc": 0.0}, "lowest_empty_state_shares": {"O": 0.39, "Si": 0.0, "Hf": 0.6, "Mg": 0.0, "Sc": 0.0}, "threshold_shift_V": 1.216, "largest_force_left_eV_per_angstrom": 0.048, "dopants": {"Mg": {"effective_coordination_number": 4.22, "oxygen_bond_angstrom": 2.04, "share_of_its_oxygens_on_Si": 0.5, "share_of_its_oxygens_on_Hf": 0.62}, "Sc": {"effective_coordination_number": 4.11, "oxygen_bond_angstrom": 2.012, "share_of_its_oxygens_on_Si": 0.65, "share_of_its_oxygens_on_Hf": 0.35}}, "Si_O_Si_bridges": 39, "oxygens_on_one_Si": 18, "O_O_bonds": 0}, "HSE06_on_that_structure": {"vacuum_step_hafnia_less_silica_eV": -2.354, "slab_gap_eV": 4.12}, "structure_from_the_learned_potentials": {"cell_angstrom": [10.5, 10.5, 28.0], "elements": "O Si Si Si O O O Si O O O O O O O Si O O Si Si O O Si O O Si O O Si O Si O Si O Si O O O Si O O O O O Si Si O O O Si O O O O Si O O Si O O O O O Si O Si O Si Si Si O O O O Hf O O O Hf Hf O Hf O Hf Hf O O Hf O O O O Hf O O O O Hf Hf O O O Hf O O Hf O O O O Hf O Hf Hf O O Hf Hf Hf O O O O O O O O O Hf O O Hf Hf Hf Hf O O O O Hf O O O O Mg O Mg O Mg Sc O Mg O O Sc Sc Sc O O O O O", "tags": "000101011001010100111011011100010111100000010000100101010111101011000101121212111112222212121112122222221121222112121211212212111121221211222111111111111111111111", "positions_angstrom": [[7.743, 0.365, 5.45], [9.655, 6.299, 8.069], [7.18, 1.645, 6.326], [0.18, 6.604, 12.269], [1.966, 5.513, 5.653], [2.552, 4.008, 9.55], [10.245, 7.582, 7.284], [5.346, 5.588, 11.032], [10.2, 8.047, 11.709], [6.762, 8.245, 5.256], [7.498, 1.3, 7.904], [1.795, 9.764, 11.258], [8.402, 5.485, 7.419], [8.018, 0.214, 12.616], [0.429, 5.288, 7.991], [0.228, 9.586, 11.689], [3.124, 0.401, 6.677], [3.268, 7.054, 7.415], [2.496, 7.094, 14.051], [1.442, 4.301, 10.716], [9.45, 5.599, 12.764], [9.973, 4.476, 5.699], [9.012, 4.457, 13.972], [8.191, 3.433, 13.066], [5.882, 6.712, 7.243], [0.367, 2.422, 15.198], [8.301, 2.107, 10.505], [7.218, 10.193, 10.027], [1.796, 0.036, 7.547], [5.55, 1.588, 6.126], [4.544, 6.226, 8.002], [4.536, 4.351, 11.736], [3.195, 3.532, 8.093], [9.228, 6.394, 9.597], [4.679, 0.673, 11.736], [9.929, 0.058, 10.708], [1.911, 3.649, 12.116], [1.057, 1.199, 8.441], [6.973, 10.341, 8.452], [4.412, 6.795, 5.117], [4.245, 4.676, 7.619], [9.366, 8.758, 5.265], [4.045, 2.17, 8.202], [6.844, 4.943, 11.089], [7.913, 9.271, 5.845], [8.308, 4.665, 6.022], [7.144, 5.593, 5.218], [2.264, 9.379, 8.592], [6.067, 1.516, 11.537], [2.872, 6.86, 5.837], [5.365, 10.351, 8.094], [4.861, 6.133, 9.588], [7.734, 9.245, 7.494], [0.96, 6.916, 13.659], [6.051, 6.814, 5.632], [3.759, 8.328, 10.494], [7.751, 3.126, 5.996], [7.635, 0.811, 11.178], [0.36, 10.069, 13.25], [5.089, 9.692, 12.316], [3.241, 8.205, 13.118], [1.903, 3.441, 7.081], [1.126, 5.872, 11.164], [0.908, 4.65, 6.558], [5.326, 6.928, 12.007], [4.41, 8.243, 11.975], [0.64, 10.018, 6.576], [0.274, 8.526, 6.085], [4.538, 0.976, 7.244], [2.886, 9.613, 10.064], [1.712, 7.989, 5.447], [3.218, 10.412, 15.205], [1.074, 5.704, 17.282], [2.287, 5.771, 21.062], [10.385, 2.221, 18.739], [10.26, 2.276, 20.855], [5.988, 5.358, 17.049], [2.288, 9.272, 21.065], [5.136, 2.407, 18.711], [4.888, 5.776, 18.785], [3.8, 1.53, 12.796], [10.148, 5.644, 18.662], [0.922, 9.251, 17.158], [3.753, 9.27, 22.462], [6.418, 0.527, 21.36], [7.533, 2.278, 21.063], [5.005, 5.776, 20.878], [6.418, 7.525, 21.361], [5.338, 3.972, 14.154], [5.048, 0.524, 22.835], [1.029, 3.978, 19.196], [7.864, 4.027, 22.879], [10.155, 9.478, 18.668], [6.313, 4.11, 19.236], [6.048, 9.352, 17.031], [7.53, 9.277, 21.066], [1.037, 0.573, 19.201], [3.753, 2.27, 22.462], [9.01, 2.275, 22.443], [10.302, 7.526, 22.81], [7.862, 0.528, 22.878], [10.258, 5.775, 20.855], [3.752, 5.77, 22.46], [5.005, 9.276, 20.879], [0.641, 7.529, 19.122], [4.737, 5.492, 15.382], [2.605, 7.52, 22.879], [1.695, 2.067, 14.353], [2.605, 4.02, 22.878], [5.048, 7.522, 22.836], [1.173, 0.521, 21.343], [6.64, 2.344, 17.289], [2.174, 7.552, 17.558], [1.173, 4.02, 21.341], [5.91, 0.479, 19.201], [2.605, 0.52, 22.883], [7.576, 4.185, 17.145], [9.01, 5.774, 22.443], [3.262, 3.477, 13.501], [3.798, 4.053, 18.931], [10.304, 4.022, 22.811], [6.166, 7.461, 19.148], [10.301, 0.525, 22.811], [5.048, 4.024, 22.837], [3.567, 5.841, 17.144], [5.006, 2.277, 20.88], [9.066, 0.812, 18.425], [5.604, 7.318, 15.399], [4.982, 9.067, 18.798], [3.471, 1.925, 17.695], [2.288, 2.269, 21.065], [7.414, 7.783, 16.602], [1.172, 7.522, 21.341], [9.009, 9.275, 22.443], [2.456, 3.998, 17.419], [7.532, 5.776, 21.064], [9.706, 1.313, 15.252], [9.121, 3.801, 18.373], [7.863, 7.525, 22.877], [6.418, 4.026, 21.361], [10.258, 9.275, 20.855], [8.339, 8.704, 15.211], [3.584, 7.423, 19.069], [3.457, 9.335, 17.555], [8.783, 4.844, 10.685], [3.296, 5.703, 13.861], [2.245, 0.323, 13.594], [2.707, 7.648, 15.546], [7.323, 0.338, 17.712], [6.345, 3.451, 12.439], [3.207, 3.858, 15.587], [4.427, 8.953, 15.66], [0.888, 2.512, 16.837], [8.523, 6.184, 17.614], [10.131, 1.755, 9.69], [9.072, 10.248, 14.185], [2.385, 0.397, 16.84], [10.379, 3.876, 14.659], [3.842, 0.417, 10.363], [8.1, 4.825, 15.278], [10.493, 3.641, 10.343], [8.425, 8.896, 17.984]]}, "structure_after_r2SCAN": {"cell_angstrom": [10.5, 10.5, 28.0], "elements": "O Si Si Si O O O Si O O O O O O O Si O O Si Si O O Si O O Si O O Si O Si O Si O Si O O O Si O O O O O Si Si O O O Si O O O O Si O O Si O O O O O Si O Si O Si Si Si O O O O Hf O O O Hf Hf O Hf O Hf Hf O O Hf O O O O Hf O O O O Hf Hf O O O Hf O O Hf O O O O Hf O Hf Hf O O Hf Hf Hf O O O O O O O O O Hf O O Hf Hf Hf Hf O O O O Hf O O O O Mg O Mg O Mg Sc O Mg O O Sc Sc Sc O O O O O", "tags": "000101011001010100111011011100010111100000010000100101010111101011000101121212111112222212121112122222221121222112121211212212111121221211222111111111111111111111", "positions_angstrom": [[7.743, 0.365, 5.45], [9.655, 6.299, 8.069], [7.18, 1.645, 6.326], [0.305, 6.658, 12.164], [1.966, 5.513, 5.653], [2.591, 3.999, 9.547], [10.245, 7.582, 7.284], [5.425, 5.577, 10.977], [10.328, 8.094, 11.612], [6.762, 8.245, 5.256], [7.498, 1.3, 7.904], [1.896, 9.848, 11.225], [8.402, 5.485, 7.419], [8.095, 0.23, 12.586], [0.429, 5.288, 7.991], [0.32, 9.634, 11.62], [3.124, 0.401, 6.677], [3.268, 7.054, 7.415], [2.638, 7.11, 13.915], [1.495, 4.337, 10.693], [9.576, 5.663, 12.656], [9.973, 4.476, 5.699], [9.175, 4.508, 13.839], [8.384, 3.476, 12.916], [5.882, 6.712, 7.243], [0.507, 2.44, 15.051], [8.342, 2.118, 10.468], [7.274, 10.166, 10.013], [1.796, 0.036, 7.547], [5.55, 1.588, 6.126], [4.544, 6.226, 8.002], [4.64, 4.315, 11.664], [3.195, 3.532, 8.093], [9.26, 6.426, 9.597], [4.783, 0.677, 11.642], [9.976, 0.1, 10.677], [1.97, 3.719, 12.103], [1.057, 1.199, 8.441], [6.973, 10.341, 8.452], [4.412, 6.795, 5.117], [4.245, 4.676, 7.619], [9.366, 8.758, 5.265], [4.045, 2.17, 8.202], [6.926, 4.952, 10.991], [7.913, 9.271, 5.845], [8.308, 4.665, 6.022], [7.144, 5.593, 5.218], [2.264, 9.379, 8.592], [6.168, 1.506, 11.468], [2.872, 6.86, 5.837], [5.365, 10.351, 8.094], [4.868, 6.134, 9.576], [7.734, 9.245, 7.494], [1.095, 6.925, 13.56], [6.051, 6.814, 5.632], [3.855, 8.357, 10.393], [7.751, 3.126, 5.996], [7.73, 0.791, 11.133], [0.451, 10.098, 13.182], [5.204, 9.697, 12.217], [3.329, 8.221, 12.955], [1.903, 3.441, 7.081], [1.246, 5.929, 11.06], [0.908, 4.65, 6.558], [5.43, 6.929, 11.934], [4.529, 8.252, 11.858], [0.64, 10.018, 6.576], [0.274, 8.526, 6.085], [4.538, 0.976, 7.244], [2.964, 9.643, 10.014], [1.712, 7.989, 5.447], [3.415, 10.448, 14.999], [1.33, 5.746, 17.059], [2.57, 5.813, 20.818], [10.632, 2.25, 18.514], [10.543, 2.318, 20.611], [6.285, 5.541, 16.838], [2.571, 9.314, 20.821], [5.391, 2.433, 18.465], [5.144, 5.841, 18.546], [3.904, 1.544, 12.68], [10.42, 5.68, 18.43], [1.145, 9.304, 16.93], [4.036, 9.312, 22.218], [6.701, 0.569, 21.116], [7.816, 2.321, 20.819], [5.288, 5.819, 20.634], [6.701, 7.567, 21.116], [5.569, 4.001, 14.008], [5.331, 0.566, 22.591], [1.306, 4.008, 18.973], [8.147, 4.069, 22.635], [10.385, 9.517, 18.434], [6.604, 4.162, 18.974], [6.273, 9.386, 16.792], [7.813, 9.319, 20.821], [1.302, 0.609, 18.958], [4.036, 2.312, 22.218], [9.293, 2.318, 22.199], [10.585, 7.568, 22.566], [8.145, 0.57, 22.634], [10.542, 5.817, 20.611], [4.035, 5.813, 22.216], [5.288, 9.318, 20.635], [0.901, 7.577, 18.896], [4.986, 5.544, 15.166], [2.888, 7.562, 22.634], [1.809, 2.041, 14.208], [2.888, 4.063, 22.634], [5.332, 7.564, 22.591], [1.456, 0.563, 21.099], [6.88, 2.393, 17.05], [2.42, 7.616, 17.357], [1.456, 4.062, 21.096], [6.186, 0.521, 18.963], [2.888, 0.562, 22.639], [7.797, 4.242, 16.999], [9.293, 5.816, 22.198], [3.426, 3.485, 13.36], [4.089, 4.095, 18.704], [10.587, 4.064, 22.567], [6.439, 7.519, 18.902], [10.584, 0.567, 22.567], [5.332, 4.066, 22.592], [3.815, 5.872, 16.925], [5.289, 2.319, 20.635], [9.298, 0.852, 18.267], [5.794, 7.379, 15.136], [5.237, 9.124, 18.554], [3.721, 1.951, 17.502], [2.571, 2.311, 20.82], [7.605, 7.752, 16.415], [1.456, 7.564, 21.096], [9.292, 9.317, 22.199], [2.706, 4.042, 17.223], [7.815, 5.818, 20.819], [9.813, 1.367, 15.174], [9.396, 3.84, 18.135], [8.146, 7.567, 22.633], [6.701, 4.068, 21.117], [10.541, 9.317, 20.611], [8.546, 8.625, 15.016], [3.852, 7.466, 18.849], [3.682, 9.396, 17.362], [8.866, 4.883, 10.677], [3.461, 5.734, 13.747], [2.357, 0.324, 13.426], [2.896, 7.71, 15.379], [7.588, 0.361, 17.467], [6.528, 3.433, 12.306], [3.439, 3.84, 15.409], [4.65, 9.015, 15.421], [1.114, 2.545, 16.651], [8.785, 6.231, 17.454], [10.17, 1.812, 9.672], [9.194, 10.264, 14.118], [2.598, 0.451, 16.629], [10.526, 3.906, 14.538], [3.931, 0.438, 10.282], [8.26, 4.922, 15.119], [10.542, 3.684, 10.344], [8.658, 8.96, 17.723]]}, "run_times": ["melt and quench of 2 cells with the learned potential PET-MAD, 64 runs (162 atoms): 2,001 to 4,975 s each on 4 vCPUs (AMD EPYC, Intel Xeon).", "r²SCAN relaxation, 128 runs (162 atoms): 108 to 693 s each on 16 vCPUs (AMD EPYC, Intel Xeon).", "HSE06 single point, 4 runs (162 atoms): 415 to 692 s each on 16 vCPUs (AMD EPYC)."]}